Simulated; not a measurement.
{"formula": "Fe2RhPd", "space_group": "P4/mmm", "property": "magnetic moments under pressure", "method": {"name": "r²SCAN, from cells of slightly less and more volume with the shape and atoms relaxed, at 0 K", "program": "dft", "known_error": "In our tests of r²SCAN on three strongly magnetic metals, the net moment's fall with pressure was within 12% of the measured one in two of them, but three times too small in YFe₂, and in 29 crystals whose d ln m/d ln V was 1 or more, another meta-GGA found no magnetic order in half, and typically differed by a factor of two in the rest."}, "notes": ["The remaining notes are on the crystal's structure and ground state.", "r²SCAN puts the magnetic metals Cr, Fe and Co too low in energy beside many of their compounds, so one that has been made can seem unstable, most of all where that element is among its competing phases.", "r²SCAN can give a metal moments that are too large, or that the real one lacks, and can choose the wrong order."], "caution": "The crystal's structure or ground state is in some doubt; see the notes after the results.", "structure": {"cell": {"a": 2.829, "c": 6.84}, "sites": [["Fe", "2g", 0, 0, 0.2402], ["Rh", "1c", 0.5, 0.5, 0], ["Pd", "1d", 0.5, 0.5, 0.5]], "relaxed_in": "r²SCAN", "starting_structure": "a calculated one from the Alexandria database"}, "values": {"log_moment_slope_with_log_volume": 0.31, "hydrostatic_bulk_modulus_GPa": 188}, "ground_state": {"method": "r²SCAN", "program": "dft", "energy_above_hull_meV_per_atom": 63, "magnetic_order": "ferromagnetic", "kind_of_order_is_decided_in_this_method": false}, "notes_on_the_results": {"notes": ["With 2% less and more volume (steps of 0.02 in ln V), and the shape and atoms relaxed, in the same magnetic order, the pressure changes by +3.93 and −3.58 GPa, which is a bulk modulus of 188 GPa. Each 1% of volume changes a by 0.35% and c by 0.31%.", "The integral of the spin density's size, which is 2.12 μB per atom, changes by −0.64% when squeezed and by +0.60% when stretched, so d ln m/d ln V is 0.31. The net moment changes by −0.041 and +0.038 μB per formula unit.", "The remaining notes are on the crystal's structure and ground state.", "The magnetic order is undecided, since the lowest states are too close to rank with confidence.", "The ground state leaves out spin–orbit coupling, which is strong on Rh, and can change or remove the moments, and with them the order and any gap."]}, "run_times": {"this_property": ["r²SCAN relaxation in a fixed cell, 5 runs (4 atoms, 3,888 k-points, spin-polarised): from 10 s (3 steps) to 28 s (1 step) on 16 vCPUs, summing to 89 s."]}}